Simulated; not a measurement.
{"formula": "FeRh4IrPt2", "space_group": "P2/m", "property": "Bader charges", "method": {"name": "r²SCAN, with Bader's analysis of the density", "program": "our DFT code", "known_error": "In our tests on over 100 crystals, our DFT code's and VASP's mean charges of an element differed by 0.01 e in the median, and by about 0.3 e at most, in perchlorates, where our DFT code's match a calculation with all the electrons."}, "notes": ["Sites are numbered by element in the order of the structure's list, and are given only where an element's atoms differ by 0.05 e or more.", "A Bader charge is not an oxidation state: in a salt it's usually smaller, and in an alloy it also counts how the atoms share the space.", "Our own script averages the atoms' charges, and gives any maximum of the density on a bond between two like atoms of a non-metal or metalloid to those atoms.", "Electrons between the atoms, as in an electride, count as an atom's unless the density has a maximum there.", "The values leave out spin–orbit coupling.", "The remaining notes are on the crystal's structure and ground state.", "r²SCAN puts the magnetic metals Cr, Fe and Co too low in energy beside many of their compounds, so one that has been made can seem unstable, most of all where that element is among its competing phases.", "r²SCAN can give a metal moments that are too large, or that the real one lacks, and can choose the wrong order."], "structure": {"cell": {"a": 4.662, "b": 2.72, "c": 9.016, "beta": 100.38}, "sites": [["Fe", "1a", 0, 0, 0], ["Rh", "2m", 0.2562, 0, 0.7596], ["Rh", "2n", 0.2401, 0.5, 0.2381], ["Ir", "1e", 0.5, 0.5, 0], ["Pt", "1f", 0, 0.5, 0.5], ["Pt", "1g", 0.5, 0, 0.5]], "relaxed_in": "r²SCAN", "starting_structure": "a calculated one from the Alexandria database"}, "values": {"mean_charges_e": {"Fe": 0.79, "Rh": -0.02, "Ir": -0.34, "Pt": -0.17}, "charges_of_unlike_sites_e": {"Rh1": 0.02, "Rh2": -0.07}, "mean_basin_volumes_Å3": {"Fe": 9.7, "Rh": 14.0, "Ir": 15.9, "Pt": 15.5}}, "ground_state": {"method": "r²SCAN", "program": "our DFT code", "energy_above_hull_meV_per_atom": 63, "magnetic_order": "antiferromagnetic"}, "run_times": {"this_property": ["Our DFT code, r²SCAN single point with Bader charges (16 atoms, 432 k-points, spin-polarised): 55 s on 16 vCPUs (AMD EPYC)."]}}